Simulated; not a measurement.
{"formula": "Ba2Mo3O10", "space_group": "C2/m", "property": "magnetic ground state among collinear orders", "method": {"name": "r²SCAN+U (U = 2.7 eV on Mo)", "program": "dft", "known_error": "On oxides and halides with a U in our tests, it told rightly whether a magnet has a net moment or is an antiferromagnet in 158 of 184, missed measured ordered moments by 0.3 μB on average, and gave an order to 10 of 11 that really have none. Its competing phases and elements may have used one too. Put on one zero, their energies agreed within 0.13 meV per atom in nine of ten, but about one magnetic run in fifty ended in another state."}, "notes": ["The moments are spins alone, and a site's is that within a sphere whose radius is about 0.4 of its atom's shortest bond. That holds only a third to three quarters of a 4d or 5d ion's spin.", "A label such as Mo1 counts that element's sites, in the structure's order.", "The gap in r²SCAN+U may be too narrow, but a U on Mo or W can also open a gap in a crystal that is really a metal.", "A U can give moments to a compound with one d electron that really has none, as it does the metal SrVO₃, and VO₂, whose ions really pair."], "caution": "Some of these results are doubtful; see the notes after them.", "values": {"magnetic_order": "antiferromagnetic", "kind_of_order_is_decided_in_this_method": true, "net_moment_μB_per_formula_unit": 0.0, "site_moments_μB": {"Mo1": [0.51, -0.51], "Mo2": [0.41, -0.41], "O4": [0.05, -0.05], "O5": [0.03, -0.03], "O7": [0.04, -0.04]}, "list_of_orders": [{"order": "the ground state's order (spins opposed in all of the Mo1–Mo1 pairs at 2.92 Å, half of the Mo1–Mo2 pairs at 3.72 Å and all of the Mo2–Mo2 pairs at 3.97 Å)", "energy_meV_per_magnetic_atom": -70}, {"order": "parallel spins", "energy_meV_per_magnetic_atom": 0}, {"order": "spins opposed in all of the Mo2–Mo2 pairs at 3.97 Å (0.4 μB on only half of the Mo)", "energy_meV_per_magnetic_atom": 209}]}, "structure": {"cell": {"a": 18.464, "b": 6.118, "c": 7.851, "beta": 113.03}, "sites": [["Ba", "4i", 0.1088, 0, 0.7203], ["Ba", "4i", 0.2106, 0, 0.3123], ["Mo", "4g", 0, 0.2384, 0], ["Mo", "4i", 0.3161, 0, 0.9856], ["Mo", "4i", 0.4215, 0, 0.5423], ["O", "4e", 0.25, 0.25, 0], ["O", "4h", 0, 0.2992, 0.5], ["O", "4i", 0.024, 0, 0.1807], ["O", "4i", 0.2735, 0, 0.7375], ["O", "4i", 0.3681, 0, 0.2473], ["O", "4i", 0.473, 0, 0.8014], ["O", "8j", 0.1027, 0.2672, 0.0194], ["O", "8j", 0.1427, 0.2744, 0.4819]], "relaxed_in": "r²SCAN+U (U = 2.7 eV on Mo)", "starting_structure": "a calculated one from the Alexandria database"}, "ground_state": {"method": "r²SCAN+U", "program": "dft", "energy_above_hull_meV_per_atom": 90}, "notes_on_the_results": {"notes": ["By their coarse meshes of k-points, the list's energies can be several meV off.", "Spins are opposed in all of the Mo1–Mo1 pairs at 2.92 Å and in all at 3.20 Å. The spins form alternating (110) layers, 2.6 to 3.2 Å apart. The pairs that O bridges at over 140° are Mo–O–Mo at 3.72 Å (142°), half opposed; and Mo–O–Mo at 3.97 Å (180°), all opposed.", "This is the lowest state found from 24 collinear starts. The list's distances and energies, per magnetic atom, are from rougher runs with fewer k-points, on one structure close to the final one. With the two compared states relaxed and with the full k-points, this state lies 58 meV per magnetic atom below parallel spins. The list leaves out further states, from +238 up. The atoms that count as magnetic here are 2/3 of the Mo.", "The electrons with a U may settle in several states, and this is the lowest that a search found in this cell.", "A U works against bonds between atoms of Mo or W, and favours moments in their place: in our tests with r²SCAN, it removed the pairs of MoO₂'s measured structure, and took the real La₂Mo₂O₇ from 9 to 67 meV per atom above the hull. Here such atoms have moments and lie near enough to bond, so those moments, the structure and any gap may be false, and the crystal may seem more stable than it is."]}}